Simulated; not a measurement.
{"formula": "La2VPt3Ge4", "space_group": "P-4m2", "property": "electric field gradients and quadrupole couplings", "method": {"name": "r²SCAN", "program": "dft", "known_error": "These runs use the DFT code's usual PAW data, as the ground state did."}, "notes": ["The gradients are for atoms at rest. Vzz is the tensor's principal value of largest size. A coupling is the size of eQVzz/h, for the isotope's tabulated quadrupole moment Q (Stone, IAEA, INDC(NDS)-0833, 2021). A site's number counts its element's sites in the structure's order.", "Spin–orbit coupling is left out, which can move the gradients at and beside Pt. In our tests it moved some heavy elements' by next to nothing, and Bi's in Bi₂Se₃ by over half.", "The gradients are those of the magnetic state, whose order, uneven filling of the orbitals or slight distortion can give a site a gradient or an asymmetry that the structure's symmetry forbids. Where it makes a site's atoms differ, the largest is given. An NQR line leaves out the hyperfine field of that order, which would split it.", "The remaining notes are on the crystal's structure and ground state.", "r²SCAN can give a metal moments that are too large, or that the real one lacks, and can choose the wrong order."], "caution": "Some of these results are doubtful; see the notes after them.", "structure": {"cell": {"a": 4.332, "c": 10.418}, "sites": [["La", "2g", 0, 0.5, 0.256], ["V", "1a", 0, 0, 0], ["Pt", "1b", 0.5, 0.5, 0], ["Pt", "2g", 0, 0.5, 0.622], ["Ge", "1c", 0.5, 0.5, 0.5], ["Ge", "1d", 0, 0, 0.5], ["Ge", "2g", 0, 0.5, 0.8658]], "relaxed_in": "r²SCAN", "starting_structure": "a calculated one from the Alexandria database"}, "values": {"sites": {"La": {"Vzz_1e21_V_per_m2": 3.62, "asymmetry": 0.23, "isotope": "139La", "quadrupole_coupling_size_MHz": 18.0, "highest_NQR_line_MHz": 3.84}, "V": {"Vzz_1e21_V_per_m2": 0.07, "asymmetry": 0.0, "isotope": "51V", "quadrupole_coupling_size_MHz": 0.085, "highest_NQR_line_MHz": 0.018}, "Pt1": {"Vzz_1e21_V_per_m2": 7.25, "asymmetry": 0.0, "Vzz_axis": "along c"}, "Pt2": {"Vzz_1e21_V_per_m2": -3.23, "asymmetry": 0.98}, "Ge1": {"Vzz_1e21_V_per_m2": -8.15, "asymmetry": 0.0, "isotope": "73Ge", "quadrupole_coupling_size_MHz": 38.6, "highest_NQR_line_MHz": 6.44}, "Ge2": {"Vzz_1e21_V_per_m2": -7.58, "asymmetry": 0.0, "isotope": "73Ge", "quadrupole_coupling_size_MHz": 35.9, "highest_NQR_line_MHz": 5.98}, "Ge3": {"Vzz_1e21_V_per_m2": -4.52, "asymmetry": 0.31, "isotope": "73Ge", "quadrupole_coupling_size_MHz": 21.4, "highest_NQR_line_MHz": 3.54}}}, "ground_state": {"method": "r²SCAN", "program": "dft", "energy_above_hull_meV_per_atom": 12, "magnetic_order": "antiferromagnetic"}, "notes_on_the_results": {"notes": ["By Löwdin's projections in the DFT code, Pt1's d orbitals hold 8.97 electrons, and dxy + dx²−y² − (dxz + dyz)/2 − dz² is −0.05, with z along the axis of Vzz; Pt2's d orbitals hold 8.93 electrons, and dxy + dx²−y² − (dxz + dyz)/2 − dz² is −0.08, with z along the axis of Vzz. These counts move charge from anions to cations, so they compare only between sites with like neighbours, and to about 0.03 electron. A positive imbalance makes Vzz more positive, but uneven p orbitals, which aren't counted, often outweigh it.", "The gradient at Pt1 and Pt2 is what is left of large parts that cancel.", "At La, V, Ge1, Ge2 and Ge3, a coarser mesh of k-points may change the gradient by up to a quarter, or by 0.04 × 10²¹ V/m² where it is small.", "We haven't compared a gradient at Pt1 and Pt2 with measurement, so the known error doesn't cover it.", "Where the asymmetry is near 1, Vzz's sign and axis say little."]}, "run_times": {"this_property": ["r²SCAN single point with electric field gradients (20 atoms, 512 k-points, spin-polarised): 4.1 min on 16 vCPUs (Intel Xeon).", "r²SCAN single point with electric field gradients on a coarser k-mesh as a check (20 atoms, 243 k-points, spin-polarised): 3.5 min on 4 vCPUs (Intel Xeon).", "r²SCAN single point (20 atoms, 243 k-points, spin-polarised): 98 s on 16 vCPUs (AMD EPYC).", "Together these used 1.8 vCPU-hours."]}}